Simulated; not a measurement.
{"formula": "Ni4Cu9Al11", "space_group": "Cmmm", "property": "relaxed structure and formation energy", "method": {"name": "r²SCAN", "program": "dft", "known_error": "On alloys and other crystals with few anions or none in our tests, it missed measured formation enthalpies by 0.05 eV per atom and volumes by 1.5% on average. Its competing phases and elements may have used any of our builds. Put on one zero, their energies agreed within 0.13 meV per atom in nine of ten, but about one magnetic run in fifty ended in another state."}, "notes": ["A learned potential took the relaxation's first steps, and DFT finished it. No distortion of lower symmetry was looked for, except any that an order of spins or orbitals brings, so the crystal may be unstable against one.", "The hull is built from a list of measured and predicted phases of these elements, in the same method. Most of those were relaxed by a learned potential and then loosely by DFT, which in a few left the potential's cell as it was.", "In our tests the cohesive energies of 22 transition metals missed by 0.4 eV per atom on average, and a compound carries its elements' errors in proportion.", "The states at the Fermi level are averaged over about 0.1 eV.", "A label such as Cu1 counts that element's sites, in the structure's order.", "The formation energy is relative to ferromagnetic fcc Ni, fcc Cu and fcc Al.", "Our list of phases has no other structure of this formula, so none was compared."], "structure": {"cell": {"a": 12.115, "b": 18.081, "c": 2.776}, "sites": [["Ni", "8p", 0.1507, 0.0987, 0], ["Cu", "2a", 0, 0, 0], ["Cu", "8p", 0.1066, 0.2406, 0], ["Cu", "8p", 0.1358, 0.4254, 0], ["Al", "2c", 0.5, 0, 0.5], ["Al", "4h", 0.2119, 0, 0.5], ["Al", "4j", 0, 0.136, 0.5], ["Al", "4j", 0, 0.3379, 0.5], ["Al", "8q", 0.238, 0.3256, 0.5]], "relaxed_in": "r²SCAN", "before_relaxation": {"source": "a calculated one from the Alexandria database", "space_group": "Cmmm", "cell": {"a": 12.289, "b": 18.384, "c": 2.78}, "sites": [["Ni", "8p", 0.1504, 0.0998, 0], ["Cu", "2a", 0, 0, 0], ["Cu", "8p", 0.1058, 0.2416, 0], ["Cu", "8p", 0.1381, 0.4265, 0], ["Al", "2c", 0.5, 0, 0.5], ["Al", "4h", 0.207, 0, 0.5], ["Al", "4j", 0, 0.1375, 0.5], ["Al", "4j", 0, 0.3398, 0.5], ["Al", "8q", 0.2373, 0.3247, 0.5]]}}, "values": {"formation_energy_eV_per_atom": -0.32, "energy_above_hull_meV_per_atom": 88, "cohesive_energy_eV_per_atom": 4.2, "band_gap_eV": 0.0, "states_at_fermi_level_per_eV_per_atom": 0.22, "unenhanced_sommerfeld_coefficient_mJ_per_K2_per_mol_of_atoms": 0.53, "density_g_per_cm3": 6.03, "volume_Å3_per_atom": 12.67, "magnetic_order": "none", "dimensions_of_bonding": 3, "is_polar": false, "nearest_neighbours_Å": {"Ni–Al": 2.37, "Cu–Al": 2.54, "Ni–Cu": 2.55, "Cu–Cu": 2.58}, "neighbours": {"Ni": "6 Al (2 at 2.37, 2 at 2.38 and 2 at 2.39 Å), 3 Cu (1 at 2.55 and 2 at 2.62 Å) and 2 Ni at 2.78 Å", "Cu1": "4 Ni at 2.55 Å, 2 Cu at 2.78 Å and 8 Al (4 at 2.82 and 4 at 2.92 Å)", "Cu2": "3 Cu (1 at 2.58 and 2 at 2.78 Å), 8 Al at 2.59 to 2.68 Å and 1 Ni at 2.62 Å [anticuboctahedron]", "Cu3": "8 Al (2 at 2.54, 2 at 2.59 and 4 at 2.67 Å), 1 Ni at 2.62 Å and 3 Cu (1 at 2.70 and 2 at 2.78 Å) [anticuboctahedron]", "Al1": "8 Cu at 2.54 Å and 4 Al (2 at 2.78 and 2 at 2.93 Å) [cuboctahedron]", "Al2 and Al3": "4 Ni at 2.38 to 2.39 Å, 6 Cu at 2.67 to 2.92 Å and 2 Al at 2.78 Å", "Al4": "8 Cu (4 at 2.59 and 4 at 2.67 Å) and 5 Al (2 at 2.78, 2 at 2.89 and 1 at 2.93 Å)", "Al5": "2 Ni at 2.37 Å, 6 Cu (2 at 2.59, 2 at 2.61 and 2 at 2.63 Å) and 4 Al (1 at 2.75, 2 at 2.78 and 1 at 2.89 Å)"}, "lowest_mixture_of_other_formulas": [{"formula": "Cu9Al4", "space_group": "P-43m", "share_of_atoms": 0.485, "formation_energy_eV_per_atom": -0.23, "structure_is_from": "the Materials Project"}, {"formula": "Ni3CuAl6", "space_group": "Pm", "share_of_atoms": 0.395, "formation_energy_eV_per_atom": -0.556, "structure_is_from": "our own calculations"}, {"formula": "Ni2Al3", "space_group": "P-3m1", "share_of_atoms": 0.121, "formation_energy_eV_per_atom": -0.64, "structure_is_from": "the Materials Project"}], "energy_above_that_mixture_meV_per_atom": 88}, "notes_on_the_results": {"notes": ["No lower state came from starting with parallel or opposed spins."]}, "run_times": {"relaxation_and_ground_state": ["The learned potential PET-OMat, first guess at the structure, which DFT may not use (24 atoms): 10 s on 4 vCPUs (AMD EPYC).", "r²SCAN single point, 2 runs (24 atoms): 29 s (126 k-points, light settings) and 35 s (40 k-points, spin-polarised) on 4 vCPUs (Intel Xeon).", "r²SCAN single point, 10 runs: from 8 s (24 atoms, 126 k-points, spin-polarised, light settings) to 38 s (48 atoms, 81 k-points, spin-polarised, light settings) on 16 vCPUs, summing to 3.7 min.", "r²SCAN relaxation, 2 runs (24 atoms, 5 steps): 17 s (126 k-points) and 57 s (288 k-points) on 16 vCPUs (Intel Xeon).", "r²SCAN single point with band energies (24 atoms, 168 k-points, bands at 146 k-points): 30 s on 16 vCPUs (Intel Xeon).", "Together these used 92 vCPU-minutes."]}}